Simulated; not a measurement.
{"formula": "Li2PbPdCl8", "space_group": "P-1", "property": "spin–orbit splittings at the band edges", "method": {"name": "r²SCAN with spin–orbit coupling", "program": "dft", "known_error": "In our tests on 11 semiconductors with no atom heavier than tellurium, r²SCAN's split-off energies were typically 5% under the measured ones (in Carrier and Wei, arXiv:cond-mat/0403409), while its gaps are usually too narrow, and its spin splittings have had only one test against measurement (Sakano et al., arXiv:1205.3005)."}, "notes": ["The bands, and so the gap, were made self-consistent with spin–orbit coupling, with no atom moved.", "The crystal has an inversion, which with time reversal keeps every level twofold, so no band's spins are split.", "Coordinates of k are in the reciprocal axes of the conventional cell."], "caution": "The crystal's structure or ground state is in some doubt; see the notes after the results.", "values": {"r²SCAN_gap_without_the_coupling_eV": 0.76, "r²SCAN_gap_with_the_coupling_eV": 0.75, "valence_top_at": "near k = (0.16, −0.18, 0.26)", "conduction_bottom_at": "zone-boundary point k = (0, 0.5, 0)", "valence_spin_splitting_meV": 0, "valence_spin_splitting_coefficient_α_eV_Å": 0, "conduction_spin_splitting_meV": 0, "conduction_spin_splitting_coefficient_α_eV_Å": 0}, "structure": {"cell": {"a": 6.164, "b": 6.264, "c": 7.896, "alpha": 68.24, "beta": 83.4, "gamma": 81.19}, "sites": [["Li", "2i", 0.478, 0.5062, 0.795], ["Pb", "1a", 0, 0, 0], ["Pd", "1g", 0, 0.5, 0.5], ["Cl", "2i", 0.0705, 0.498, 0.7858], ["Cl", "2i", 0.1599, 0.8431, 0.3639], ["Cl", "2i", 0.3392, 0.2839, 0.4901], ["Cl", "2i", 0.4289, 0.7935, 0.9283]], "relaxed_in": "r²SCAN+rVV10", "starting_structure": "a calculated one from the Alexandria database"}, "ground_state": {"method": "r²SCAN+rVV10", "program": "dft", "energy_above_hull_meV_per_atom": 76, "magnetic_order": "none"}, "notes_on_the_results": {"notes": ["Without the coupling, neither edge is a threefold level that lies clear of the other bands, so no split-off energy is given.", "The remaining notes are on the crystal's structure and ground state.", "In our tests on compounds of Rh, Ir, Pd, Pt or Au with oxygen or a halogen, so narrow a gap in r²SCAN+rVV10 was typically 45 to 65% narrower than HSE06's, which may itself be too wide."]}, "run_times": {"this_property": ["r²SCAN single point (12 atoms, 36 k-points): 11 s on 4 vCPUs (AMD EPYC).", "r²SCAN single point (12 atoms, 144 k-points): 15 s on 16 vCPUs (Intel Xeon).", "r²SCAN single point with band energies, 2 runs (12 atoms, 90 k-points): 13 s (bands at 22 k-points) and 29 s (bands at 266 k-points) on 16 vCPUs (Intel Xeon).", "r²SCAN+SOC single point with band energies (12 atoms, 72 k-points, with a search for the band edges over many further k-points): 27 s on 16 vCPUs (Intel Xeon).", "Together these used 23 vCPU-minutes."]}}